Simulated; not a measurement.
{"formula": "BaAg2Al2", "space_group": "P4/nmm", "property": "orbital make-up of the electronic states", "method": {"name": "r²SCAN, with Löwdin's projections of the states", "program": "our DFT code", "known_error": "In our tests on 61 crystals, our DFT code and VASP agreed within 0.05 eV on a centre and 1 point on a share nine times in ten, but another choice of orbitals often changes a share by 10 to 60% of itself, and typically moves a centre by 0.1 eV, or by 0.3 for an early metal's d and 0.7 for a metal's p."}, "notes": ["Our DFT code projects the states on free atoms' orbitals, made orthogonal by Löwdin's method, and our own script averages over energy, so counts and shares are approximate.", "A shell's centre is the mean energy of the middle 80% of its filled states, over all its element's atoms, and its marks are the means around their 10% and 90% points. Its count includes its share of the bonds, so a formally empty shell has one too.", "Energies are from the Fermi level, and states are counted down to −12 eV, or −17 for Ba 5p and Al 3p. A shell may have gaps between its marks, so its centre is a mean and needn't be a level. Weight in a distant band can pull a mark far out, and the centre too.", "Densities of states are of both spins, and are converged to about 5%, except beside narrow peaks and in dips. Those at the Fermi level are averaged over about 0.1 eV, so beside a steep edge they take in its tail.", "The rest of the states lies in shells that aren't named, such as most elements' outer s, or in no orbital, as between the atoms. Most metals' empty p shells aren't projected on, so their neighbours' counts and shares take in part of that weight.", "The empty d shell of Ba is projected on for the shares, and not for the counts.", "The d shell of Ba is wide enough to take in part of the neighbours' states, so its weight at the Fermi level can be too high.", "These states are calculated without spin–orbit coupling, which would split Ba 5p."], "structure": {"origin_choice": 2, "cell": {"a": 4.641, "c": 11.032}, "sites": [["Ba", "2c", 0.25, 0.25, 0.2503], ["Ag", "2a", 0.75, 0.25, 0], ["Ag", "2c", 0.25, 0.25, 0.6266], ["Al", "2b", 0.75, 0.25, 0.5], ["Al", "2c", 0.25, 0.25, 0.8834]], "relaxed_in": "r²SCAN", "starting_structure": "a calculated one from the Alexandria database"}, "values": {"filled_shells": {"Ba 5p": {"electrons_per_atom": 6.0, "centre_eV": -13.46, "lower_mark_eV": -13.6, "upper_mark_eV": -12.8}, "Ag 4d": {"electrons_per_atom": 9.8, "centre_eV": -5.29, "lower_mark_eV": -6.0, "upper_mark_eV": -4.6}, "Al 3p": {"electrons_per_atom": 2.5, "centre_eV": -2.2, "lower_mark_eV": -6.2, "upper_mark_eV": -0.2}}, "states_at_the_fermi_level_per_eV_per_atom": 0.59, "mean_states_per_eV_per_atom_in_ranges_from_the_fermi_level": {"−1.5 to 0 eV": 0.48, "−0.3 to 0 eV": 0.64, "0 to 0.3 eV": 0.58, "0 to 1.5 eV": 0.44}, "shares_at_the_fermi_level_percent": {"Al 3p": 58, "Ba 5d": 25, "Ag 4d": 5, "the rest": 12}, "states_at_the_fermi_level_per_eV_per_atom_of_its_element": {"Ba 5d": 0.74, "Ag 4d": 0.067, "Al 3p": 0.86}}, "ground_state": {"method": "r²SCAN", "program": "our DFT code", "energy_above_hull_meV_per_atom": 94, "magnetic_order": "none"}, "notes_on_the_results": {"notes": ["Within 1.5 eV of the Fermi level the density of states, per eV and atom and averaged over about 0.1 eV, is highest (0.66) at −0.15 eV. It stays above half of that from −1.38 to +1.33 eV. Within 1.5 eV of the Fermi level it is lowest (0.28) at the lower end of that range."]}, "run_times": {"this_property": ["Our DFT code, r²SCAN single point with density of states, 2 runs (10 atoms, 256 k-points, 1,176-point k-mesh for the density of states): 11 s each on 16 vCPUs (AMD EPYC).", "Of these, the runs added for the analysis of the shells (methods run: r²SCAN) used 2.9 vCPU-minutes.", "Of these, the runs added for the analysis of the Fermi level (methods run: r²SCAN) used 2.9 vCPU-minutes.", "A calculation may also rest on runs that weren't added for it."]}}